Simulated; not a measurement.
{"formula": "Zn4As2Se", "space_group": "Cmcm", "property": "spin–orbit splittings at the band edges", "method": {"name": "r²SCAN with spin–orbit coupling", "program": "dft", "known_error": "In our tests on 11 semiconductors with no atom heavier than tellurium, r²SCAN's split-off energies were typically 5% under the measured ones (in Carrier and Wei, arXiv:cond-mat/0403409), while its gaps are usually too narrow, and its spin splittings have had only one test against measurement (Sakano et al., arXiv:1205.3005)."}, "notes": ["The bands, and so the gap, were made self-consistent with spin–orbit coupling, with no atom moved.", "The crystal has an inversion, which with time reversal keeps every level twofold, so no band's spins are split.", "Coordinates of k are in the reciprocal axes of the conventional cell."], "caution": "Some of these results are doubtful; see the notes after them.", "values": {"r²SCAN_gap_without_the_coupling_eV": 0.69, "r²SCAN_gap_with_the_coupling_eV": 0.66, "valence_top_at": "Γ", "conduction_bottom_at": "near k = (0.27, 0.99, 0)", "valence_spin_splitting_meV": 0, "valence_spin_splitting_coefficient_α_eV_Å": 0, "conduction_spin_splitting_meV": 0, "conduction_spin_splitting_coefficient_α_eV_Å": 0}, "structure": {"cell": {"a": 6.636, "b": 11.193, "c": 7.981}, "sites": [["Zn", "8f", 0, 0.2187, 0.0043], ["Zn", "8g", 0.2437, 0.9915, 0.25], ["As", "4a", 0, 0, 0], ["As", "4c", 0, 0.336, 0.25], ["Se", "4c", 0, 0.6641, 0.25]], "relaxed_in": "r²SCAN", "starting_structure": "a calculated one from the Alexandria database"}, "ground_state": {"method": "r²SCAN", "program": "dft", "energy_above_hull_meV_per_atom": 99, "magnetic_order": "none"}, "notes_on_the_results": {"notes": ["Without the coupling, the valence edge at Γ has three levels within 345 meV. With it, the second pair of levels there lies 261 meV lower than the first, and the third 485 meV lower. The closest fit to one threefold level has a split-off energy of 271 meV. That doesn't count as a value, since levels so far apart may be unrelated, and fit by chance.", "Without the coupling, the conduction edge isn't a threefold level that lies clear of the other bands, so it gets no split-off energy.", "The remaining notes are on the crystal's structure and ground state.", "At its size, the gap in r²SCAN is typically 20 to 40% too narrow, by our tests, and can be under half the real one."]}, "run_times": {"this_property": ["r²SCAN+SOC single point with band energies (14 atoms, 48 k-points, with a search for the band edges over many further k-points): 20 s on 16 vCPUs (AMD EPYC)."]}}